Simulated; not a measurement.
{"material": "amorphous SiO₂/largely crystalline HfO₂ with an oxide layer of 50% B and 50% Mg", "family": "dipole layers between amorphous silica and largely crystalline hafnia", "design": {"dopant": "Mg", "codopant": "B", "share": 50}, "added_cations_1e14_per_cm2": {"B": 3.63, "Mg": 3.63}, "method": "Learned potentials made this structure. NEP89 quenched the two films, and PET-MAD relaxed them, and then, with every mass set to 25 u, melted the middle of the stack at 5000 K, held it at 3200 K for 4.5 ps, cooled it to 1400 K in 9 ps and then to 100 K, and relaxed it. r²SCAN at 500 eV (PAW, Γ point, dipole correction) then relaxed it for up to 12 steps, towards 0.12 eV/Å. Atoms tagged 0 stayed where the potentials put them, and those tagged 2 moved as one body. The undoped stacks' and crystalline oxides' values were calculated beforehand in the DFT code, with the same PAW files. A threshold shift is the vacuum step of a blank, which is the same stack with a layer of HfO₂, less this stack's.", "check_against_measurements": "This method missed its check: for six elements, differences between mean shifts were 0.32 V off, where 0.25 was allowed and predicting no change gives 0.44. That supports a large change's direction, and not its size. The other quantities are unchecked.", "limits": "There is no silicon channel, gate metal or fixed charge, and the layer was put at the interface by hand. The potentials have no explicit long-range electrostatics. PET-MAD's energies favour large dipoles more than r²SCAN's do, so it probably exaggerates differences between layers. The slab's free faces can set its gap. The melt's height is fixed by an assumed volume for each oxide, which the added thickness mostly repeats.", "note": "This is one small glass. Its step scatters from glass to glass by 0.6 to 1.2 V, depending on the layer, so only the mean of many is a prediction. A state's shares are as the DFT code divides it among the atoms, and another division would give other shares.", "zero_of_the_shifts": "The blank only adds HfO₂ to HfO₂, which should shift nothing, yet its vacuum step lies 0.26 ± 0.05 V from that of the stack with no layer, for an unknown cause. So the zero of these shifts is unsure by about that much, and those from the blank were mostly more negative than the measured ones. This layer's mean shift is negative from the blank and positive from the stack with no layer, so the calculation doesn't show which way it moves a threshold.", "threshold_shift_of_all_cells_V": {"mean": -0.23, "standard_error": 0.079, "cells": 127, "mean_from_the_stack_with_no_layer": 0.039}, "r2SCAN": {"vacuum_step_hafnia_less_silica_eV": -1.395, "slab_gap_eV": 3.819, "highest_filled_state_shares": {"Si": 0.0, "O": 0.93, "Hf": 0.05, "B": 0.0, "Mg": 0.02}, "lowest_empty_state_shares": {"Si": 0.0, "O": 0.39, "Hf": 0.6, "B": 0.0, "Mg": 0.0}, "threshold_shift_V": 0.544, "largest_force_left_eV_per_angstrom": 0.089, "dopants": {"B": {"effective_coordination_number": 2.98, "oxygen_bond_angstrom": 1.373, "share_of_its_oxygens_on_Si": 0.0, "share_of_its_oxygens_on_Hf": 0.92}, "Mg": {"effective_coordination_number": 4.25, "oxygen_bond_angstrom": 2.029, "share_of_its_oxygens_on_Si": 0.4, "share_of_its_oxygens_on_Hf": 0.67}}, "Si_O_Si_bridges": 46, "oxygens_on_one_Si": 4, "O_O_bonds": 0}, "structure_from_the_learned_potentials": {"cell_angstrom": [10.5, 10.5, 28.0], "elements": "Si O Si O O O O O O Si O O O O Si Si O Si O Si O O O O Si O Si Si O O Si O O Si Si Si O O O Si O Si O O O Si Si Si Si O O O O O O O O O O O Si Si O O Si O O Si O O O O O O O Hf Hf O O Hf O O O Hf O O Hf O Hf O O Hf O Hf O O Hf Hf O O Hf O O Hf O O O O Hf Hf Hf O O O O O Hf O Hf O O O O O O O O Hf Hf O O O Hf Hf Hf O O O O O O Hf Hf O O O B Mg B O Mg O B O O O O O O Mg B Mg", "tags": "000101000011010100011110011110011111011001010010000110010001110111100011112121111121212121212111112212112121222211122122222112111221221212221222111111111111111111", "positions_angstrom": [[9.522, 5.212, 6.324], [1.116, 10.161, 7.535], [8.882, 2.516, 6.317], [1.535, 9.957, 11.624], [2.77, 6.05, 5.492], [8.112, 3.223, 12.228], [8.828, 3.955, 5.54], [6.67, 3.954, 8.89], [2.35, 8.626, 5.61], [1.227, 9.735, 5.945], [0.55, 7.426, 12.263], [9.454, 5.425, 12.385], [7.623, 1.512, 6.05], [4.477, 8.387, 9.877], [9.323, 7.994, 6.264], [3.36, 4.466, 9.076], [2.025, 3.406, 5.229], [4.542, 7.228, 8.775], [2.175, 1.933, 7.28], [1.97, 0.763, 10.759], [8.212, 1.151, 10.701], [0.759, 1.358, 9.716], [2.48, 2.012, 11.645], [5.944, 7.46, 7.956], [6.15, 8.318, 6.576], [4.425, 9.967, 12.112], [9.538, 6.927, 11.829], [10.2, 8.1, 9.311], [2.887, 0.405, 9.439], [8.635, 5.38, 7.692], [1.447, 2.0, 5.823], [7.251, 9.376, 10.791], [5.96, 2.301, 10.82], [7.06, 8.623, 12.275], [9.36, 4.013, 11.587], [1.902, 3.547, 11.575], [1.71, 0.561, 5.102], [4.198, 3.117, 9.243], [8.434, 7.807, 12.546], [3.375, 7.465, 6.06], [9.518, 6.581, 5.482], [7.206, 1.935, 11.775], [7.717, 8.217, 6.156], [4.282, 5.763, 9.418], [3.365, 7.484, 7.685], [2.111, 4.739, 6.205], [1.618, 8.347, 11.39], [8.258, 4.146, 8.667], [6.875, 0.624, 7.216], [3.033, 4.495, 7.501], [9.944, 7.774, 7.77], [6.536, 1.525, 13.196], [0.298, 3.344, 11.842], [5.924, 9.937, 6.669], [8.842, 2.826, 7.915], [9.655, 9.541, 9.798], [4.935, 7.755, 5.605], [0.576, 4.932, 6.704], [10.242, 9.147, 5.576], [1.245, 8.046, 9.825], [8.225, 10.282, 9.801], [5.723, 2.693, 9.283], [5.98, 1.523, 8.209], [9.412, 6.998, 10.221], [4.442, 8.513, 11.497], [9.059, 4.273, 10.041], [6.857, 9.35, 13.726], [1.67, 0.915, 8.432], [10.326, 1.927, 5.945], [8.086, 10.448, 8.062], [2.12, 4.29, 10.118], [3.025, 7.719, 11.867], [5.037, 1.16, 19.084], [10.261, 9.456, 18.06], [1.481, 4.704, 22.894], [6.678, 8.34, 15.59], [8.486, 6.149, 21.363], [1.498, 1.209, 19.208], [8.518, 3.476, 18.604], [8.411, 5.267, 17.325], [4.156, 5.889, 14.653], [1.01, 4.762, 14.989], [6.73, 2.313, 20.888], [10.103, 7.549, 18.754], [1.475, 2.26, 22.831], [10.342, 5.909, 17.466], [3.23, 3.556, 22.47], [1.625, 3.767, 18.813], [6.731, 3.563, 22.474], [2.928, 6.216, 17.152], [4.984, 9.954, 22.89], [10.367, 2.462, 18.702], [10.228, 7.556, 20.873], [4.773, 10.026, 17.532], [8.314, 4.357, 15.615], [7.957, 7.288, 16.962], [6.601, 2.63, 18.561], [3.525, 7.624, 15.676], [6.734, 10.283, 21.077], [8.487, 9.961, 22.888], [1.506, 4.752, 16.891], [3.234, 5.027, 21.078], [3.508, 1.137, 17.02], [6.769, 7.932, 18.674], [10.231, 10.282, 21.066], [8.392, 6.394, 19.256], [3.229, 2.306, 20.882], [3.131, 3.334, 16.518], [4.984, 0.898, 21.368], [10.234, 8.81, 22.456], [1.482, 0.894, 21.355], [10.223, 2.31, 20.876], [2.578, 4.426, 12.731], [1.968, 7.634, 14.673], [5.349, 7.555, 17.045], [8.482, 2.268, 22.84], [4.984, 6.145, 21.367], [5.8, 4.276, 14.298], [3.236, 8.808, 22.46], [6.744, 7.561, 20.881], [3.238, 7.554, 20.878], [3.236, 10.279, 21.07], [4.978, 4.706, 22.898], [4.034, 1.924, 14.767], [3.028, 8.884, 17.402], [1.484, 7.513, 22.826], [4.95, 8.852, 19.201], [3.103, 2.372, 18.728], [7.2, 2.728, 14.892], [8.494, 7.517, 22.838], [6.733, 5.034, 21.084], [6.749, 9.623, 17.317], [8.482, 0.902, 21.362], [1.483, 6.14, 21.36], [3.362, 7.465, 18.733], [4.977, 2.263, 22.844], [4.766, 3.735, 18.966], [4.989, 7.514, 22.836], [8.484, 4.711, 22.895], [10.233, 5.028, 21.074], [6.52, 2.082, 16.712], [6.739, 8.811, 22.466], [10.23, 3.557, 22.466], [1.485, 9.954, 22.881], [0.174, 3.053, 16.873], [5.023, 6.144, 19.205], [5.524, 5.605, 14.535], [1.687, 6.052, 13.622], [9.196, 9.993, 18.721], [1.471, 6.927, 19.286], [10.058, 3.424, 15.053], [6.423, 4.748, 17.846], [5.336, 4.934, 18.625], [8.902, 1.996, 14.627], [5.75, 7.676, 12.03], [8.923, 0.838, 18.986], [4.789, 9.4, 15.392], [6.413, 6.614, 14.675], [8.418, 9.001, 19.305], [3.819, 3.863, 14.176], [3.563, 2.094, 16.016], [5.064, 0.216, 13.759]]}, "structure_after_r2SCAN": {"cell_angstrom": [10.5, 10.5, 28.0], "elements": "Si O Si O O O O O O Si O O O O Si Si O Si O Si O O O O Si O Si Si O O Si O O Si Si Si O O O Si O Si O O O Si Si Si Si O O O O O O O O O O O Si Si O O Si O O Si O O O O O O O Hf Hf O O Hf O O O Hf O O Hf O Hf O O Hf O Hf O O Hf Hf O O Hf O O Hf O O O O Hf Hf Hf O O O O O Hf O Hf O O O O O O O O Hf Hf O O O Hf Hf Hf O O O O O O Hf Hf O O O B Mg B O Mg O B O O O O O O Mg B Mg", "tags": "000101000011010100011110011110011111011001010010000110010001110111100011112121111121212121212111112212112121222211122122222112111221221212221222111111111111111111", "positions_angstrom": [[9.522, 5.212, 6.324], [1.116, 10.161, 7.535], [8.882, 2.516, 6.317], [1.573, 9.971, 11.619], [2.77, 6.05, 5.492], [8.177, 3.253, 12.175], [8.828, 3.955, 5.54], [6.67, 3.954, 8.89], [2.35, 8.626, 5.61], [1.227, 9.735, 5.945], [0.639, 7.433, 12.235], [9.462, 5.449, 12.36], [7.623, 1.512, 6.05], [4.479, 8.42, 9.836], [9.323, 7.994, 6.264], [3.364, 4.472, 9.062], [2.025, 3.406, 5.229], [4.542, 7.228, 8.775], [2.175, 1.933, 7.28], [1.992, 0.776, 10.748], [8.301, 1.149, 10.656], [0.766, 1.358, 9.721], [2.505, 2.029, 11.616], [5.944, 7.46, 7.956], [6.15, 8.318, 6.576], [4.475, 10.006, 12.045], [9.634, 6.932, 11.797], [10.27, 8.106, 9.29], [2.9, 0.414, 9.425], [8.635, 5.38, 7.692], [1.447, 2.0, 5.823], [7.279, 9.373, 10.648], [6.023, 2.28, 10.802], [7.145, 8.65, 12.132], [9.435, 4.051, 11.555], [1.977, 3.576, 11.505], [1.71, 0.561, 5.102], [4.212, 3.134, 9.276], [8.512, 7.842, 12.434], [3.375, 7.465, 6.06], [9.518, 6.581, 5.482], [7.308, 1.94, 11.707], [7.717, 8.217, 6.156], [4.274, 5.773, 9.432], [3.365, 7.484, 7.685], [2.111, 4.739, 6.205], [1.676, 8.373, 11.358], [8.258, 4.146, 8.667], [6.875, 0.624, 7.216], [3.033, 4.495, 7.501], [9.944, 7.774, 7.77], [6.711, 1.556, 13.151], [0.385, 3.43, 11.885], [5.924, 9.937, 6.669], [8.842, 2.826, 7.915], [9.72, 9.543, 9.777], [4.935, 7.755, 5.605], [0.576, 4.932, 6.704], [10.242, 9.147, 5.576], [1.323, 8.078, 9.79], [8.296, 10.288, 9.742], [5.732, 2.691, 9.28], [5.98, 1.523, 8.209], [9.529, 6.972, 10.189], [4.498, 8.55, 11.448], [9.117, 4.262, 10.011], [7.027, 9.468, 13.519], [1.67, 0.915, 8.432], [10.326, 1.927, 5.945], [8.086, 10.448, 8.062], [2.068, 4.271, 10.019], [3.089, 7.732, 11.833], [5.453, 1.3, 18.819], [10.697, 9.589, 17.781], [1.909, 4.839, 22.606], [6.996, 8.46, 15.363], [8.914, 6.284, 21.075], [1.917, 1.348, 18.928], [8.93, 3.609, 18.317], [8.818, 5.396, 17.031], [4.349, 6.009, 14.324], [1.434, 4.869, 14.749], [7.157, 2.448, 20.6], [10.538, 7.68, 18.469], [1.902, 2.396, 22.543], [10.738, 6.073, 17.151], [3.658, 3.691, 22.182], [1.996, 3.91, 18.558], [7.159, 3.698, 22.186], [3.35, 6.325, 16.897], [5.412, 10.09, 22.602], [10.771, 2.583, 18.418], [10.656, 7.691, 20.584], [5.149, 10.167, 17.316], [8.713, 4.496, 15.316], [8.29, 7.387, 16.669], [7.01, 2.774, 18.292], [3.839, 7.788, 15.449], [7.162, 10.418, 20.789], [8.915, 10.096, 22.6], [1.895, 4.903, 16.65], [3.662, 5.162, 20.79], [3.868, 1.259, 16.792], [7.174, 8.06, 18.416], [10.658, 10.417, 20.778], [8.828, 6.525, 18.96], [3.657, 2.441, 20.594], [3.5, 3.461, 16.301], [5.412, 1.033, 21.08], [10.662, 8.945, 22.168], [1.91, 1.03, 21.067], [10.651, 2.445, 20.588], [2.819, 4.48, 12.512], [2.235, 7.798, 14.545], [5.682, 7.7, 16.826], [8.91, 2.403, 22.552], [5.412, 6.28, 21.079], [6.039, 4.395, 14.1], [3.663, 8.943, 22.172], [7.172, 7.696, 20.593], [3.666, 7.69, 20.59], [3.664, 10.414, 20.782], [5.406, 4.842, 22.61], [4.2, 2.014, 14.509], [3.392, 9.014, 17.201], [1.911, 7.648, 22.538], [5.372, 8.985, 18.965], [3.498, 2.533, 18.464], [7.575, 2.872, 14.644], [8.922, 7.652, 22.55], [7.161, 5.169, 20.796], [7.114, 9.753, 17.036], [8.91, 1.037, 21.074], [1.911, 6.276, 21.071], [3.794, 7.581, 18.468], [5.405, 2.398, 22.556], [5.172, 3.883, 18.685], [5.417, 7.649, 22.548], [8.911, 4.846, 22.607], [10.661, 5.163, 20.786], [6.893, 2.225, 16.453], [7.167, 8.946, 22.178], [10.657, 3.692, 22.178], [1.913, 10.09, 22.593], [0.584, 3.166, 16.594], [5.48, 6.274, 18.93], [5.728, 5.721, 14.282], [2.167, 6.203, 13.44], [9.622, 10.121, 18.431], [1.89, 7.011, 18.998], [10.474, 3.51, 14.771], [6.842, 4.874, 17.555], [5.762, 5.068, 18.339], [9.253, 2.096, 14.405], [5.816, 7.717, 11.949], [9.344, 0.961, 18.701], [5.079, 9.54, 15.204], [6.59, 6.748, 14.463], [8.832, 9.132, 18.997], [4.07, 3.946, 13.953], [3.853, 2.205, 15.787], [5.184, 0.339, 13.628]]}, "run_times": ["melt and quench of 2 cells with the learned potential PET-MAD, 64 runs (162 atoms): 2,674 to 4,575 s each on 4 vCPUs (AMD EPYC, Intel Xeon).", "r²SCAN relaxation, 128 runs (162 atoms): 99 to 1,332 s each on 16 vCPUs (AMD EPYC, Intel Xeon).", "HSE06 single point, 4 runs (162 atoms): 365 to 832 s each on 16 vCPUs (AMD EPYC, Intel Xeon)."]}